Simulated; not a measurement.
{"series": "Knocking atoms off a monolayer of MoS₂, then modified (added O: 16 in the cell, or 11.5 per nm²), along the normal", "what_changes": "the kicked atoms", "about": "These values are gathered from the members' own records, and the series may have further members that aren't given here. A pair of members is compared in the methods that have both. The methods disagree on it if two put it in opposite orders, each by more than any stated margin, and it's otherwise too close to tell if one is within that margin. Signs are counted likewise. A percentage is null where the mean size is within the margin. Agreement between methods doesn't show that they're right.", "quantities": [{"quantity": "the least kick that takes it off, in eV", "methods_and_checks": ["Molecular dynamics in r²SCAN in VASP, on few k-points, with each threshold found to within 3%. Where surfaces are compared, each has one site, chosen for its few bonds to the host, and beside a foreign atom if any is. It needn't be the easiest site. A group's atoms all get the same velocity, and the threshold for a recoil of just one of them could be quite different. A sample was searched again in other functionals. Three thresholds in r²SCAN were checked against electron-beam damage. A threshold's largest part is the energy to free an atom, which was checked by 24 elements' cohesive energies, without zero-point or spin–orbit terms. In r²SCAN those are a mean of 0.36 eV (6%) off, and the differences between elements 0.51 eV (25%), of which 94% have the right sign. The three thresholds meet the marks that were set beforehand, and those differences miss theirs, of 20%. Neither check has a surface of this sort, so it's unchecked."], "members": [{"member": "MoO₂ from atom 22, with 3 bonds to O", "note": "MoO₉S₃ leaves. Its own record lists doubts.", "r²SCAN": 4.63}, {"member": "O from atom 61, with 2 bonds to S", "note": "O₃S leaves. Its own record lists doubts.", "r²SCAN": 8.18}, {"member": "O₂S from atom 61, with 1 bond to S", "note": "The search was stopped unfinished, for want of computing time. A kick of 1.61 eV took the O off, as O₂S. The threshold may be lower. Its own record lists doubts."}, {"member": "SO₂ from atom 39, with 2 bonds to O", "note": "SO₃ leaves. Its own record lists doubts.", "r²SCAN": 2.7}, {"member": "S₂O₄ from atom 34, with 1 bond to O", "note": "SO₃ leaves. A weaker kick tears the group apart, so this doesn't show how strongly its leading atom is held. After a weaker kick it comes back while moving fast sideways, and might then bounce off. Its own record lists doubts.", "r²SCAN": 5.07}]}, {"quantity": "the frozen removal energy, in eV", "methods_and_checks": ["In VASP, on few k-points. The energy to take the kicked atoms far away with every atom frozen, theirs and the slab's, as single points on the r²SCAN structure. The slab and the free atoms are each neutral, and each the lowest that a few starting spins led to. The other methods start from r²SCAN's electronic states, and only rVV10 has long-range dispersion. Nothing relaxes, so it's more than a desorption energy. It can't be measured."], "members": [{"member": "MoO₂ from atom 22, with 3 bonds to O", "note": "Its own record lists doubts.", "r²SCAN": 8.96, "r²SCAN+rVV10": 9.29, "PBEsol": 8.83, "RPBE": 7.35, "HSE06": 9.13}, {"member": "O from atom 61, with 2 bonds to S", "note": "Its own record lists doubts.", "r²SCAN": 5.79, "r²SCAN+rVV10": 5.86, "PBEsol": 6.48, "RPBE": 5.43, "HSE06": 5.8}, {"member": "O₂S from atom 61, with 1 bond to S", "note": "Its own record lists doubts.", "r²SCAN": 1.83, "r²SCAN+rVV10": 2.1, "PBEsol": 1.77, "RPBE": 0.91, "HSE06": 1.88}, {"member": "SO₂ from atom 39, with 2 bonds to O", "note": "Its own record lists doubts.", "r²SCAN": 4.66, "r²SCAN+rVV10": 4.97, "PBEsol": 4.78, "RPBE": 3.22, "HSE06": 5.02}, {"member": "S₂O₄ from atom 34, with 1 bond to O", "note": "Its own record lists doubts.", "r²SCAN": 3.94, "r²SCAN+rVV10": 4.32, "PBEsol": 4.16, "RPBE": 3.1, "HSE06": 3.91}], "agreement": {"margin": 0.1, "all methods": {"on_each_member's_sign": {"agree": 5, "disagree": 0}, "on_each_pair's_order": {"agree": 10, "disagree": 0}}, "r²SCAN+rVV10 against r²SCAN": {"on_each_member's_sign": {"agree": 5, "disagree": 0}, "on_each_pair's_order": {"agree": 10, "disagree": 0}, "mean_difference": 0.272, "mean_absolute_difference_as_percent_of_the_mean_size": 5.4, "mean_absolute_difference_in_changes_between_members_as_percent_of_their_mean_size": 4.2}, "PBEsol against r²SCAN": {"on_each_member's_sign": {"agree": 5, "disagree": 0}, "on_each_pair's_order": {"agree": 10, "disagree": 0}, "mean_difference": 0.168, "mean_absolute_difference_as_percent_of_the_mean_size": 4.8, "mean_absolute_difference_in_changes_between_members_as_percent_of_their_mean_size": 11.9}, "RPBE against r²SCAN": {"on_each_member's_sign": {"agree": 5, "disagree": 0}, "on_each_pair's_order": {"agree": 10, "disagree": 0}, "mean_difference": -1.03, "mean_absolute_difference_as_percent_of_the_mean_size": 20.5, "mean_absolute_difference_in_changes_between_members_as_percent_of_their_mean_size": 19.2}, "HSE06 against r²SCAN": {"on_each_member's_sign": {"agree": 5, "disagree": 0}, "on_each_pair's_order": {"agree": 10, "disagree": 0}, "mean_difference": 0.112, "mean_absolute_difference_as_percent_of_the_mean_size": 2.5, "mean_absolute_difference_in_changes_between_members_as_percent_of_their_mean_size": 5.8}}}]}